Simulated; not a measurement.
{"formula": "Ni3Zn2Al8", "space_group": "Cmmm", "property": "optical response and colour of a metal", "method": {"name": "r²SCAN", "program": "dft", "known_error": "In our tests on 21 metals, its reflectance near 633 nm missed the measured one by 4 percentage points in the median, but by 19 to 28 in copper, TiN and AuAl₂, and in an earlier test by 38 in VN."}, "notes": ["The spectrum is that of independent particles, without local fields or spin–orbit coupling. The free electrons' damping isn't calculated, but taken as 0.1 eV. The transitions between bands are smeared by 0.1 eV, and their lifetimes, which would smooth peaks and dips, are left out.", "A reflectance is a flat surface's at normal incidence, and the colour is that of its mirror reflection in daylight. They and ε are means over polarisations. The film is free-standing and has that mean ε, and the sunlight is AM1.5G. The sphere is far smaller than the wavelength, and a value for a range is a mean over photon energy. The dip is the lowest clear local minimum from 390 to 750 nm, and its place is only rough.", "The lowest plasmon is taken as the first energy at which ε₁ rises through zero with an ε₂ under 2, or under 5 if that zero is sharp. The strongest peak of energy loss can lie far higher. Over 8 eV ε₁ often grazes zero, so the plasmon can be many eV wide, and another zero could have counted. Its energy hasn't been tested against measurement."], "structure": {"cell": {"a": 8.089, "b": 11.753, "c": 4.065}, "sites": [["Ni", "2a", 0, 0, 0], ["Ni", "4h", 0.2461, 0, 0.5], ["Zn", "4i", 0, 0.2508, 0], ["Al", "4j", 0, 0.1228, 0.5], ["Al", "4j", 0, 0.3834, 0.5], ["Al", "8p", 0.2443, 0.3811, 0]], "relaxed_in": "r²SCAN", "starting_structure": "a calculated one from the Alexandria database"}, "values": {"unscreened_plasma_energy_of_free_electrons_eV": 5.62, "least_unscreened_plasma_energy_over_polarisations_eV": 5.23, "polarisation_of_plasmon_and_onset": "along c", "lowest_plasmon_eV": 16.2, "interband_onset_eV": null, "reflectance_percent": {"450 nm": 55, "550 nm": 54, "633 nm": 49, "650 nm": 49}, "permittivity_at_633_nm": {"ε1": 3.6, "ε2": 18}, "dip_in_reflectance": {"wavelength_nm": 670, "reflectance_percent": 48}, "interband_ε2": {"0.5 eV": 70, "0.75 eV": 48, "1 eV": 31, "1.25 eV": 18, "1.5 eV": 15, "2 eV": 19, "3 eV": 20, "5 eV": 8.7}, "colour_CIELAB": {"L*": 78, "a*": -3, "b*": -2, "C*": 3}, "sunlight_absorbed_by_an_opaque_piece_percent": 37, "daylight_through_a_10_nm_film_percent": 21, "width_of_hyperbolic_range_eV": 0.0, "absorption_of_a_small_sphere_in_water_um2_per_um3": {"400 to 700 nm": 13, "700 to 1350 nm": 6.5}, "mean_interband_ε2_from_800_to_2500_nm": 34}, "ground_state": {"method": "r²SCAN", "program": "dft", "energy_above_hull_meV_per_atom": 60, "magnetic_order": "none"}, "notes_on_the_results": {"notes": ["The free electrons' plasma energy is 5.62 eV (5.5 along a, 5.2 along b and 6.1 along c). The plasmon is given for light polarised along c, where the crystal conducts best. That polarisation's ε₁ first rises through zero at 1.68 eV, but with an ε₂ of 17 that is too damped to count as a plasmon. The lowest zero that is sharp, or has little loss, is the plasmon at 16.20 eV.", "Up to 8 eV, the mean ε₂ of the transitions between bands has a local peak of 22 at 2.3 eV. For light polarised along c, the ε₂ of the transitions between bands is already over 1 at 0.3 eV, the lowest energy that is looked at, so no onset is given. A clear window, in which it stays under 1 just above the plasmon, is looked for only where the plasmon lies under 5 eV.", "At 633 nm, depending on the polarisation, it reflects 47% along a, 47% along b and 55% along c, a contrast of 8 points.", "Between 0.5 and 5 eV, a small sphere of it in water absorbs with its most prominent peak at 1.69 eV, where its cross-section for each volume is 12 μm² per μm³ and ε is −2.5 + 14i for the polarisation that absorbs most. By 5 eV that cross-section has risen further, to 56. The sphere's plasmon needs ε₁ near −3.5 and a small ε₂.", "From 2.21 eV to 2.81 eV, ε₁ is negative for one polarisation and positive for another, and that is the widest of several such stretches. But to count as hyperbolic it has to be larger in size than ε₂ in both, and no such range is 0.05 eV wide. Within that stretch it comes nearest at 2.48 eV, where ε is −2.1 + 20i along a, 2.5 + 23i along b and −1.8 + 19i along c."]}, "run_times": {"this_property": ["r²SCAN single point with independent-particle optics (13 atoms, 324 k-points, 128 bands, k·p interpolation between the k-points): 1.9 min on 4 vCPUs (AMD EPYC)."]}}